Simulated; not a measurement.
{"formula": "MgPd4Ga2", "space_group": "Cc", "property": "orbital make-up of the electronic states", "method": {"name": "r²SCAN, with Löwdin's projections of the states", "program": "our DFT code", "known_error": "In our tests on 61 crystals, our DFT code and VASP agreed within 0.05 eV on a centre and 1 point on a share nine times in ten, but another choice of orbitals often changes a share by 10 to 60% of itself, and typically moves a centre by 0.1 eV, or by 0.3 for an early metal's d and 0.7 for a metal's p."}, "notes": ["Our DFT code projects the states on free atoms' orbitals, made orthogonal by Löwdin's method, and our own script averages over energy, so counts and shares are approximate.", "A shell's centre is the mean energy of the middle 80% of its filled states, over all its element's atoms, and its marks are the means around their 10% and 90% points. Its count includes its share of the bonds, so a formally empty shell has one too.", "Energies are from the Fermi level, and states are counted down to −12 eV, or −17 for Ga 4s and Ga 4p. A shell may have gaps between its marks, so its centre is a mean and needn't be a level. Weight in a distant band can pull a mark far out, and the centre too.", "Densities of states are of both spins, and are converged to about 5%, except beside narrow peaks and in dips. Those at the Fermi level are averaged over about 0.1 eV, so beside a steep edge they take in its tail.", "The rest of the states lies in shells that aren't named, such as most elements' outer s, or in no orbital, as between the atoms. Most metals' empty p shells aren't projected on, so their neighbours' counts and shares take in part of that weight."], "values": {"filled_shells": {"Pd 4d": {"electrons_per_atom": 9.4, "centre_eV": -3.16, "lower_mark_eV": -4.8, "upper_mark_eV": -1.7}, "Ga 4s": {"electrons_per_atom": 1.2, "centre_eV": -7.08, "lower_mark_eV": -9.2, "upper_mark_eV": -1.8}, "Ga 4p": {"electrons_per_atom": 2.2, "centre_eV": -3.69, "lower_mark_eV": -6.6, "upper_mark_eV": -0.6}}, "states_at_the_fermi_level_per_eV_per_atom": 0.29, "mean_states_per_eV_per_atom_in_ranges_from_the_fermi_level": {"−1.5 to 0 eV": 0.41, "−0.3 to 0 eV": 0.3, "0 to 0.3 eV": 0.3, "0 to 1.5 eV": 0.28}, "shares_at_the_fermi_level_percent": {"Pd 4d": 36, "Ga 4p": 36, "Ga 4s": 7, "the rest": 21}, "states_at_the_fermi_level_per_eV_per_atom_of_its_element": {"Pd 4d": 0.18, "Ga 4s": 0.068, "Ga 4p": 0.36}}, "structure": {"cell": {"a": 7.393, "b": 11.712, "c": 5.593, "beta": 117.84}, "sites": [["Mg", "4a", 0, 0.1161, 0], ["Pd", "4a", 0.042, 0.3124, 0.261], ["Pd", "4a", 0.1211, 0.1133, 0.5932], ["Pd", "4a", 0.2275, 0.4758, 0.044], ["Pd", "4a", 0.3895, 0.1898, 0.1821], ["Ga", "4a", 0.2601, 0.3169, 0.7652], ["Ga", "4a", 0.3725, 0.0131, 0.4751]], "relaxed_in": "r²SCAN", "starting_structure": "a calculated one from the Alexandria database"}, "ground_state": {"method": "r²SCAN", "program": "our DFT code", "energy_above_hull_meV_per_atom": 76, "magnetic_order": "none"}, "notes_on_the_results": {"notes": ["Within 1.5 eV of the Fermi level the density of states, per eV and atom and averaged over about 0.1 eV, is highest (0.77) at the lower end of that range. Within 1.5 eV of the Fermi level it is lowest (0.20) at +1.40 eV."]}, "run_times": {"this_property": ["Our DFT code, r²SCAN single point with density of states (14 atoms, 8×8×8 k-mesh, 14×14×14 k-mesh for the density of states): 4.6 min on 16 vCPUs (Intel Xeon)."]}}